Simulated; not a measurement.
{"formula": "CaSiF6", "space_group": "Fm-3m", "property": "large polarons", "method": {"name": "r²SCAN, by Fröhlich's model and Feynman's solution of it, from the band masses, the Born charges and the vibrations at Γ", "program": "dft", "known_error": "In our tests on six simple semiconductors and halides, the electrons' coupling lay within 20% of the value that follows from measurements in five (listed by Devreese, arXiv:cond-mat/0004497) and was half of it in CuCl (whose measured phonon we took from memory), and holes, edges of d or f bands and compounds of Pb, Bi or Po weren't tested."}, "notes": ["Masses are in electron masses, at the polar phonons' energy from each band edge, and α is the Fröhlich coupling. The model leaves out short-range forces, which can trap a carrier whatever its α.", "The remaining notes are on the crystal's structure and ground state.", "The gap of a halide in r²SCAN is typically 25 to 35% too narrow, by our tests."], "caution": "Some of these results are doubtful; see the notes after them.", "structure": {"cell": {"a": 7.866}, "sites": [["Ca", "4a", 0, 0, 0], ["Si", "4b", 0.5, 0.5, 0.5], ["F", "24e", 0.2851, 0, 0]], "relaxed_in": "r²SCAN", "starting_structure": "a calculated one, made by putting other elements into a structure from the Materials Project or the Crystallography Open Database and relaxing it with the learned potential PET-OMat"}, "values": {"electron_frohlich_coupling": null, "electron_polaron_binding_meV": null, "electron_polaron_mass_m_e": null, "hole_frohlich_coupling": null, "hole_polaron_binding_meV": null, "hole_polaron_mass_m_e": null, "mean_longitudinal_polar_phonon_meV": null}, "ground_state": {"method": "r²SCAN", "program": "dft", "energy_above_hull_meV_per_atom": 0, "magnetic_order": "none"}, "notes_on_the_results": {"notes": ["A vibration at Γ is imaginary, at 34i cm⁻¹, so the crystal would distort. That vibration's kinetic energy is 100% F.", "ε∞ is 1.78. What follows is for the undistorted crystal, and leaves out any vibration that stays imaginary with the long wave's own field. By the others, 1/ε∞ − 1/ε₀, as a mean over directions, is 0.322. The longitudinal polar modes that screen most lie between 39 and 104 meV. Of all this, only ε∞ counts as a value.", "Electrons, at Γ: the conductivity mass is 0.64, and α uses ⟨√m⟩² = 0.64. Summed over the polar modes, α is 3.87, and with a mean phonon of 64 meV the length √(ħ/2mω) is 9.7 Å. The polaron is bound by 260 meV, and its mass is 1.5. None of these numbers for the electrons counts as a value, since the crystal would distort.", "Holes, at Γ: the conductivity mass is 5.7, and α uses ⟨√m⟩² = 7.2, over 3 bands. Summed over the polar modes, α is 12.99, and with a mean phonon of 64 meV the length √(ħ/2mω) is 2.9 Å. The polaron is bound by 1320 meV, and its mass is 3500. The bands' mixing, which is left out, would make the polaron heavier. By direction and band, the masses run from about 3.3 to 81 or more, so one mass stands for them only roughly. The polaron's binding and mass are unsure, since so strongly coupled a carrier may well trap itself and hop, which a large polaron's model doesn't describe. None of these numbers for the holes counts as a value, since the crystal would distort."]}, "run_times": {"this_property": ["r²SCAN DFPT Γ-point phonons, permittivity and Born charges with their ground state (8 atoms, 4×4×4 k-mesh, further k-points of its own for the field's response): 21 s on 4 vCPUs (AMD EPYC).", "r²SCAN single point with band energies (8 atoms, 4×4×4 k-mesh, bands at 49 k-points): 9 s on 4 vCPUs (AMD EPYC).", "Together these used 2.0 vCPU-minutes."]}}